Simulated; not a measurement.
{"formula": "RbLa2AgTe4", "space_group": "Cmcm", "property": "Bader charges", "method": {"name": "r²SCAN+rVV10, with Bader's analysis of the density", "program": "our DFT code", "known_error": "In our tests on over 100 crystals, our DFT code's and VASP's mean charges of an element differed by 0.01 e in the median, and by about 0.3 e at most, in perchlorates, where our DFT code's match a calculation with all the electrons."}, "notes": ["Sites are numbered by element in the order of the structure's list, and are given only where an element's atoms differ by 0.05 e or more.", "A Bader charge is not an oxidation state: in a salt it's usually smaller, and in an alloy it also counts how the atoms share the space.", "Our own script averages the atoms' charges, and gives any maximum of the density on a bond between two like atoms of a non-metal or metalloid to those atoms.", "The values leave out spin–orbit coupling.", "The remaining notes are on the crystal's structure and ground state.", "r²SCAN+rVV10 puts Cu's and Ag's filled d levels too high, so such a compound's gap is typically 0.6 to 1.1 eV too narrow, and can close.", "With spin–orbit coupling a gap in r²SCAN+rVV10 is usually too narrow, so it needn't be nearer the real one than the gap without."], "values": {"mean_charges_e": {"Rb": 0.8, "Ag": 0.04, "La": 1.75, "Te": -1.08}, "charges_of_unlike_sites_e": {"Te1": -1.25, "Te2": -0.91, "Te3": -1.08}, "mean_basin_volumes_Å3": {"Rb": 28.8, "Ag": 23.6, "La": 23.7, "Te": 47.2}}, "structure": {"cell": {"a": 4.633, "b": 15.546, "c": 16.024}, "sites": [["Rb", "4c", 0, 0.1172, 0.25], ["Ag", "4c", 0, 0.8435, 0.25], ["La", "8f", 0, 0.3666, 0.0659], ["Te", "4a", 0, 0, 0], ["Te", "4c", 0, 0.4442, 0.25], ["Te", "8f", 0, 0.2678, 0.6113]], "relaxed_in": "r²SCAN+rVV10", "starting_structure": "a calculated one from the Alexandria database"}, "ground_state": {"method": "r²SCAN+rVV10", "program": "our DFT code", "energy_above_hull_meV_per_atom": 4, "magnetic_order": "none"}, "run_times": {"this_property": ["Our DFT code, r²SCAN+rVV10 single point with Bader charges (16 atoms, 80 k-points): 29 s on 16 vCPUs (Intel Xeon)."]}}